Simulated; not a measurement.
{"formula": "CaAg2Al2", "space_group": "P4/nmm", "property": "electric field gradients and quadrupole couplings", "method": {"name": "r²SCAN", "program": "dft", "known_error": "In our tests on 74 crystals, 83 quadrupole couplings of various elements lay typically 10% from the measured ones, and within 25% four times in five, though small ones can be far off."}, "notes": ["The gradients are for atoms at rest. Vzz is the tensor's principal value of largest size. A coupling is the size of eQVzz/h, for the isotope's tabulated quadrupole moment Q (Stone, IAEA, INDC(NDS)-0833, 2021). A site's number counts its element's sites in the structure's order."], "caution": "Some of these results are doubtful; see the notes after them.", "values": {"sites": {"Ca": {"Vzz_1e21_V_per_m2": 0.99, "asymmetry": 0.0, "isotope": "43Ca", "quadrupole_coupling_size_MHz": 0.974, "highest_NQR_line_MHz": 0.209}, "Ag1": {"Vzz_1e21_V_per_m2": null}, "Ag2": {"Vzz_1e21_V_per_m2": -0.24, "asymmetry": 0.0}, "Al1": {"Vzz_1e21_V_per_m2": -0.64, "asymmetry": 0.0, "Vzz_axis": "along c", "isotope": "27Al", "quadrupole_coupling_size_MHz": 2.25, "highest_NQR_line_MHz": 0.676}, "Al2": {"Vzz_1e21_V_per_m2": -0.38, "asymmetry": 0.0, "Vzz_axis": "along c (towards a neighbouring Ag)", "isotope": "27Al", "quadrupole_coupling_size_MHz": 1.33, "highest_NQR_line_MHz": 0.399}}}, "structure": {"origin_choice": 2, "cell": {"a": 4.328, "c": 11.015}, "sites": [["Ca", "2c", 0.25, 0.25, 0.2514], ["Ag", "2a", 0.75, 0.25, 0], ["Ag", "2c", 0.25, 0.25, 0.6361], ["Al", "2b", 0.75, 0.25, 0.5], ["Al", "2c", 0.25, 0.25, 0.8677]], "relaxed_in": "r²SCAN", "starting_structure": "a calculated one from the Alexandria database"}, "ground_state": {"method": "r²SCAN", "program": "dft", "energy_above_hull_meV_per_atom": 53, "magnetic_order": "none"}, "notes_on_the_results": {"notes": ["In 10²¹ V/m², Vzz comes out as +0.29 (asymmetry 0.00) at Ag1. That isn't given as a value, since it changes much with the k-points.", "By Löwdin's projections, Al1's p orbital along the axis of Vzz holds 0.93 electrons, and the two across it 0.78 each on average; Al2's p orbital along the axis of Vzz holds 0.86 electrons, and the two across it 0.89 each on average. These counts move charge from anions to cations, so they compare only between sites with like neighbours, and to about 0.03 electron. In our tests an imbalance of under 0.2 electron followed the gradient poorly.", "At Ca and Ag2, a coarser mesh of k-points may change the gradient by up to a quarter, or by 0.04 × 10²¹ V/m² where it is small."]}, "run_times": {"this_property": ["r²SCAN single point with electric field gradients, 2 runs (10 atoms): 9 s (968 k-points) and 13 s (1,960 k-points) on 16 vCPUs (AMD EPYC).", "r²SCAN single point (10 atoms, 384 k-points): 18 s on 4 vCPUs (AMD EPYC).", "Together these used 7.1 vCPU-minutes."]}}